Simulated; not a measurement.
{"formula": "V3Ru4Ge", "space_group": "R-3m", "property": "Mössbauer parameters", "of": {"nucleus": "99Ru"}, "method": {"name": "r²SCAN", "program": "dft", "known_error": "In our tests its isomer shifts missed 11 measured ones by 0.06 mm/s on average, of a range of 1.9."}, "notes": ["The parameters are for atoms at rest. Velocities are for the γ ray of 89.4 keV. The coupling is eQVzz, for the excited level's tabulated quadrupole moment Q of +231 mb (Stone, IAEA, INDC(NDS)-0833, 2021). A site's number counts its element's sites in the structure's order.", "The hyperfine field rests on the calculated magnetic order, leaves out its orbital and dipolar parts, which can be as large, and isn't given as a value. In our tests on two oxides, with parallel spins, it was 0.9 and 2.9 times the measured one.", "The isomer shift is against Ru metal, from the density at the nucleus by a straight line that is fitted to the measured shifts of 11 sites. Four of those are complex ions, which we calculated in salts of our own choice. We haven't compared this nucleus's calculated couplings with measured ones.", "The gradients are those of the magnetic state, whose order, uneven filling of the orbitals or slight distortion can give a site a gradient or an asymmetry that the structure's symmetry forbids.", "The remaining notes are on the crystal's structure and ground state.", "r²SCAN can give a metal moments that are too large, or that the real one lacks, and can choose the wrong order."], "values": {"sites": {"Ru1": {"isomer_shift_mm_per_s": -0.3, "quadrupole_coupling_mm_per_s": -0.07, "Vzz_1e21_V_per_m2": -0.84, "asymmetry": 0, "Vzz_axis": "along c (towards a neighbouring V)", "contact_hyperfine_field_T": null}, "Ru2": {"isomer_shift_mm_per_s": -0.03, "quadrupole_coupling_mm_per_s": 0.03, "Vzz_1e21_V_per_m2": 0.42, "asymmetry": 0, "Vzz_axis": "along c (along its bonds to Ge and V)", "contact_hyperfine_field_T": null}}, "mean_isomer_shift_mm_per_s": -0.17}, "structure": {"cell": {"a": 4.212, "c": 20.867}, "sites": [["V", "3a", 0, 0, 0], ["V", "6c", 0, 0, 0.2531], ["Ru", "6c", 0, 0, 0.1257], ["Ru", "6c", 0, 0, 0.3773], ["Ge", "3b", 0, 0, 0.5]], "relaxed_in": "r²SCAN", "starting_structure": "a guess, made by putting other elements into another crystal's structure, and relaxing or resizing it with learned potentials"}, "ground_state": {"method": "r²SCAN", "program": "dft", "energy_above_hull_meV_per_atom": 2, "magnetic_order": "ferromagnetic"}, "notes_on_the_results": {"notes": ["At Ru1 the calculation gives a contact hyperfine field of −2.5 T, counted as positive along the crystal's net spin moment.", "At Ru2 the calculation gives a contact hyperfine field of −0.1 T, counted as positive along the crystal's net spin moment.", "By Löwdin's projections, Ru1's d orbitals hold 7.45 electrons, and dxy + dx²−y² − (dxz + dyz)/2 − dz² is 0.00, with z along the axis of Vzz; Ru2's d orbitals hold 7.37 electrons, and dxy + dx²−y² − (dxz + dyz)/2 − dz² is −0.01, with z along the axis of Vzz. These counts move charge from anions to cations, so they compare only between sites with like neighbours, and to about 0.03 electron. A positive imbalance makes Vzz more positive, but uneven p orbitals, which aren't counted, often outweigh it."]}, "run_times": {"this_property": ["r²SCAN single point with electric field gradients, 2 runs (8 atoms, spin-polarised): 60 s (2,025 k-points) and 91 s (4,000 k-points) on 16 vCPUs (AMD EPYC).", "r²SCAN single point (8 atoms, 864 k-points, spin-polarised): 99 s on 4 vCPUs (AMD EPYC).", "Together these used 47 vCPU-minutes."]}}